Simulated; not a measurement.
{"material": "amorphous Hf₅₃Ti₂₅Si₂₂ oxide", "nominal_atomic_percent": {"Hf": 17.67, "O": 66.67, "Si": 7.33, "Ti": 8.33}, "how_its_cells_were_made": "The learned potential PET-MAD-S 1.6 cooled 6 melts of about 100 atoms (starting temperature 4200 to 4300 K) at 91 to 95 K/ps, with its pressure corrected to DFT's, to 45% of their starting temperature, and then to 300 K in a few ps. VASP, in r²SCAN+rVV10 without spin, then relaxed each glass's atoms and volume at 0 K. Springs kept the hot anions from pairing. So fast a quench leaves more disorder than a real glass has, and the composition may really crystallise or unmix.", "cell": "Number 4 of 6. One cell's values scatter about the glass's.", "atoms_in_the_cell": {"Hf": 18, "O": 66, "Si": 7, "Ti": 8}, "structure": {"method": "A learned potential's quench, last relaxed in r²SCAN+rVV10 by our DFT code.", "cubic_cell_side_angstrom": 10.653, "positions_angstrom": {"Hf": [[7.11, 2.3, 1.01], [4.27, 3.92, 0.61], [4.8, 2.71, 5.11], [8.77, 0.76, 3.97], [3.8, 0.37, 7.17], [5.95, 5.52, 5.7], [1.25, 2.53, 7.29], [4.86, 7.3, 2.84], [0.53, 5.68, 7.31], [7.74, 8.68, 5.72], [7.07, 6.21, 0.46], [4.35, 0.91, 2.17], [5.21, 7.55, 8.3], [1.8, 7.04, 3.69], [1.91, 1.38, 4.3], [6.41, 2.34, 8.24], [2.39, 7.64, 0.06], [9.78, 8.17, 0.41]], "O": [[0.84, 0.63, 0.35], [2.93, 7.11, 1.94], [4.94, 3.66, 7.39], [3.68, 9.9, 0.78], [0.63, 5.36, 2.77], [6.19, 6.7, 4.14], [2.41, 4.42, 1.15], [6.71, 3.59, 5.37], [10.25, 0.14, 8.11], [4.42, 4.6, 4.83], [4.47, 0.15, 9.16], [3.52, 2.25, 3.52], [4.84, 9.39, 3.11], [3.51, 7.4, 4.4], [9.81, 7.04, 7.04], [0.79, 0.92, 6.04], [8.73, 7.31, 4.67], [1.13, 9.1, 6.78], [3.42, 1.86, 0.52], [0.05, 0.79, 3.42], [0.94, 5.77, 5.16], [8.75, 7.14, 1.78], [5.42, 1.33, 6.71], [8.11, 1.94, 2.62], [3.84, 4.88, 9.54], [8.97, 9.8, 10.05], [9.33, 4.38, 4.42], [9.47, 9.91, 5.63], [2.33, 1.18, 8.41], [0.11, 2.55, 9.03], [3.52, 10.49, 5.17], [3.66, 8.85, 7.43], [6.67, 7.29, 6.86], [5.33, 5.57, 1.39], [2.36, 0.15, 2.7], [0.76, 6.38, 0.3], [4.25, 7.83, 10.02], [10.44, 3.97, 0.59], [1.99, 9.3, 9.36], [1.02, 8.77, 0.94], [8.33, 8.84, 7.69], [5.76, 2.85, 10.02], [8.16, 3.23, 8.16], [4.34, 6.07, 7.19], [2.98, 2.13, 6.1], [1.83, 7.01, 8.34], [7.81, 4.3, 0.34], [10.49, 3.84, 6.66], [6.08, 0.38, 0.94], [6.4, 6.2, 9.24], [5.89, 9.48, 5.7], [6.44, 9.01, 9.32], [7.84, 5.25, 6.77], [5.61, 0.93, 4.0], [7.38, 0.61, 8.51], [1.08, 3.2, 4.27], [8.77, 1.88, 10.47], [0.45, 8.46, 3.52], [8.63, 1.84, 5.6], [6.13, 8.05, 1.22], [5.41, 2.79, 1.95], [7.88, 9.56, 3.81], [9.54, 9.67, 1.86], [2.26, 4.33, 7.57], [8.59, 7.12, 9.86], [9.82, 5.22, 8.76]], "Si": [[7.82, 9.79, 8.88], [3.83, 4.7, 7.95], [2.13, 8.56, 7.92], [5.01, 10.14, 4.54], [0.9, 4.95, 1.14], [0.26, 4.55, 4.22], [10.65, 10.28, 6.65]], "Ti": [[10.15, 0.94, 9.77], [9.18, 8.24, 3.27], [2.93, 0.47, 10.09], [9.28, 3.75, 9.76], [8.33, 6.61, 7.98], [0.69, 10.33, 2.0], [5.41, 9.43, 0.23], [8.56, 3.62, 5.97]]}}, "density": {"method": "The volume that VASP's r²SCAN+rVV10 gave after the learned potential's quench.", "known_error": "It was 4% from the measured density (root mean square) in 45 oxide glasses and dense films.", "g_per_cm3": 6.66}, "thermal_conductivity": {"method": "Calculated by the harmonic theory of Allen and Feldman, in r²SCAN+rVV10 without spin, by our plane-wave PAW DFT code. That relaxed the cell's atoms again at its volume, to 0.003 eV/Å, and found its force constants by perturbation theory, at 500 eV and Γ. They were interpolated to 4×4×4 wavevectors, with the long-ranged forces of the Born charges. A mode's diffusivity sums its couplings to the others by the heat flux, and we gave that sum's delta function a Gaussian's standard deviation of 1.3 meV, which is four spacings of the lower half of the modes. The modes have Bose–Einstein statistics, and the structure is frozen at every temperature. Anharmonicity, the long free paths of sound waves, any electrons' heat and a film's interfaces are left out.", "known_error": "It usually reads low, and it failed its check on films. For about 55 bulk oxide glasses at room temperature, it gave a median 0.8 of the measured value, and 0.65 to 1.1 for eight in ten. About a quarter of those were measured as diffusivities, which we multiplied by our own heat capacities. For 19 oxide and nitride films the median was 0.8 too, but that range was 0.5 to 1.6, and it predicted the changes between one laboratory's films no better than assuming none. In–Zn and In–Ga–Zn oxides read 0.45 to 0.75, and no oxide of Hf or Zr could be checked. Other temperatures are nearly unchecked, and the cold values can be much lower still, as Si₃N₄'s was at 100 K.", "at_300_k_w_per_m_k": 0.79, "along_x_y_and_z_at_300_k_w_per_m_k": [0.772, 0.778, 0.821], "by_temperature_w_per_m_k": {"100 K": 0.372, "150 K": 0.524, "200 K": 0.641, "250 K": 0.727, "300 K": 0.79, "400 K": 0.872, "500 K": 0.919, "600 K": 0.947}}, "dielectric_response": {"method": "Perturbation theory in r²SCAN+rVV10 by our DFT code, on a shifted 2×2×2 mesh, with the ions' part from the harmonic modes at Γ. One soft mode can dominate that part in a cell.", "known_error": "These weren't themselves checked against measurements. In 356 oxide cells both constants were a median 2% above those of a method in VASP, whose static constant erred by about 25% against measured oxides. That one was 1.6 to 1.8 times too high for five of nine films with much La or Zr, and only 0.4 to 0.6 of the four highest measured constants, those of Nb₂O₅, SrTa₂O₆, LaLuO₃ and a bismuth borate.", "electronic_dielectric_constant": 4.14, "static_dielectric_constant": 17.8, "mean_born_charges_e": {"Hf": 5.0, "O": -2.34, "Si": 3.68, "Ti": 4.82}}, "run_times": ["r²SCAN+rVV10 relaxation, perturbation theory with a field and Allen–Feldman sums in our DFT code (99 atoms): 715 s on 16 vCPUs (AMD EPYC)."]}